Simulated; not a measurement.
{"formula": "InGaP2", "space_group": "I-42d", "property": "core-level shift in X-ray photoemission", "of": {"line": "In 3d", "reference": "indium, in space group 139"}, "method": {"name": "r²SCAN without spin–orbit coupling, with a core electron taken out of one atom in a supercell of 64 atoms, and the valence electrons relaxed (ΔSCF). Our own script subtracts the reference crystal's result", "program": "VASP 6.6.1, with our DFT code and pydefect 0.10.1 for a charged supercell's images", "known_error": "In our tests on 31 lines of mostly covalent crystals with a gap and no oxygen or halogen, it missed the measured shifts by 0.3 eV on average, usually too high, and by about 0.9 in diamond, AlN and ZnS, while in ionic oxides most shifts were about 1 eV too high."}, "notes": ["The hole leaves the supercell charged. The screening part includes a correction of +0.19 eV for its periodic images, with the electrons' permittivity of 9.5 to 9.7 that our DFT code gives in r²SCAN.", "Counted from the valence band's top, as the known error's measurements of such crystals are too, a shift tells as much of that top as of the atom's charge. Counted from the Fermi level, as most spectra are, the line would lie higher by up to that top's real distance from the conduction band. The top is r²SCAN's, whose error differs between kinds of state, so a small shift between two crystals with unlike tops may be the functional's.", "A positive shift is a higher binding energy than the reference's. The initial-state part is from the level's depth in the ground state, and the screening part is positive where the hole is screened less well than in the reference. Satellites, vibrations and surfaces are left out.", "The level's depth is from the crystal's own cell, and the screening part from two runs of the supercell with the same settings, with the hole and without. There the hole's atom is a species of its own, and the others may have softer PAW files.", "The reference was calculated at its measured structure.", "The remaining notes are on the crystal's structure and ground state.", "The gap in r²SCAN is typically 20 to 30% too narrow, by our tests."], "caution": "The crystal's structure or ground state is in some doubt; see the notes after the results.", "values": {"binding_energy_from_the_valence_band_top_eV": 443.83, "binding_energy_shift_eV": -0.07, "initial_state_part_eV": -0.69, "screening_part_eV": 0.62, "counted_from": "the valence band's top", "reference_counted_from": "the Fermi level"}, "structure": {"cell": {"a": 5.69, "c": 11.279}, "sites": [["In", "4a", 0, 0, 0], ["Ga", "4b", 0, 0, 0.5], ["P", "8d", 0.2771, 0.25, 0.125]], "relaxed_in": "r²SCAN", "starting_structure": "a calculated one from the Alexandria database"}, "ground_state": {"method": "r²SCAN", "program": "our DFT code", "energy_above_hull_meV_per_atom": 12, "magnetic_order": "none"}, "notes_on_the_results": {"notes": ["The remaining notes are on the crystal's structure and ground state.", "Learned potentials relaxed some other structures of this formula and put them higher, and DFT didn't calculate them, so one may still be lower."]}, "run_times": {"this_property": ["Our DFT code, r²SCAN DFPT permittivity and Born charges with their ground state (8 atoms, 5×5×5 k-mesh, 7×7×7 k-mesh for the density and further k-points of its own for the field's response): 20 s on 16 vCPUs (AMD EPYC).", "pydefect, image-charge correction: 1 s on 4 vCPUs (Intel Xeon).", "Its runs, timed or not, include those on its reference."]}}